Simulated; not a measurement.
{"formula": "Mn3Nb(PO4)6", "space_group": "R3", "property": "surface energy and work function", "of": {"face": "(1 0 -1 1)", "terminations": ["O (out of 3 O), with Mn at 0.82 Å, P (out of PO) at 1.42 Å and O at 1.63 Å beneath it as cut", "O (out of PO), with O at 0.77 Å, P at 1.37 Å, 2 O (out of 3 O) at 1.52 Å and PO2 at 1.75 Å beneath it as cut"]}, "method": {"name": "r²SCAN on a slab", "program": "dft", "known_error": "In our r²SCAN tests on four faces of Fe and Ni, work functions were 0.25 to 1.0 eV too low, and Fe's mean surface energy matched measurement; other magnets' are untested."}, "notes": ["The slab was started in the crystal's magnetic order, and no other was tried at the face.", "The surface stress is rough: in our test on one face of a metal, it went from 0.8 to 1.9 N/m with the mesh and the thickness.", "The moments are sizes, for each element's outermost atoms, however deep those lie. Each is within a sphere whose radius is about 0.4 of its atom's shortest bond, so a change in that bond at the face changes the value by that alone.", "The cut isn't flat, but goes round some atoms.", "The cut breaks 9.6 Mn–O (1.85 to 1.89 Å) bonds per nm², for the two new faces together.", "The slab's two sides differ, so its energy and stress are their means, and any pair of numbers is in the order of the terminations.", "The slab's atoms weren't shaken in DFT, so any distortion that orders the orbitals at the face may have been missed. In our tests with a U on six faces whose ions have a choice of orbitals, shaking lowered two surface energies, by 12 and 23%.", "The slab is bare and stoichiometric. A learned potential (PET-OMat) chose its cut and starting positions, from which r²SCAN relaxed it, with its middle held. A reconstruction may have been missed, and no other thickness was tried.", "The remaining notes are on the crystal's structure and ground state.", "Without a U, r²SCAN can turn an insulating oxide or halide with moments into a metal.", "r²SCAN can give a metal moments that are too large, or that the real one lacks, and can choose the wrong order."], "caution": "Some of these results are doubtful; see the notes after them.", "structure": {"cell": {"a": 8.212, "c": 21.671}, "sites": [["Mn", "3a", 0, 0, 0], ["Mn", "3a", 0, 0, 0.2117], ["Mn", "3a", 0, 0, 0.5064], ["Nb", "3a", 0, 0, 0.7205], ["P", "9b", 0.0049, 0.2905, 0.606], ["P", "9b", 0.0137, 0.7291, 0.1104], ["O", "9b", 0.0188, 0.8221, 0.049], ["O", "9b", 0.0214, 0.1881, 0.9462], ["O", "9b", 0.076, 0.2167, 0.2606], ["O", "9b", 0.0816, 0.2163, 0.555], ["O", "9b", 0.1439, 0.4718, 0.3335], ["O", "9b", 0.1493, 0.688, 0.4375], ["O", "9b", 0.1939, 0.7369, 0.8293], ["O", "9b", 0.2104, 0.7621, 0.1233]], "relaxed_in": "r²SCAN", "starting_structure": "a calculated one from the Alexandria database", "slab": {"atoms": 68, "thickness_A": 13.5, "surface_cell": {"a": 8.21, "b": 8.64, "gamma": 118.4}}}, "values": {"mean_surface_energy_J_per_m2": 1.15, "work_function_eV": [6.81, 9.08], "mean_tensile_surface_stress_averaged_over_directions_N_per_m": -0.4, "outer_atoms_move_out_from_slab_middle_A": [{"O": -0.2}, {"O": 0.06}], "moment_within_spheres_of_topmost_atoms_μB": [{"Mn": 3.11}, {"Mn": 2.43}], "their_moment_within_spheres_in_the_crystal_μB": [{"Mn": 2.41}, {"Mn": 2.5}]}, "ground_state": {"method": "r²SCAN", "program": "dft", "energy_above_hull_meV_per_atom": 43, "magnetic_order": "ferrimagnetic", "kind_of_order_is_decided_in_this_method": false}, "notes_on_the_results": {"notes": ["Those differ slightly, which adds to the error of any difference between the runs, and can by itself fail a check.", "The work function lies outside the usual range, so it may be wrong.", "Relaxing moves O atoms by up to 1.4 Å, so the values are of a face that has rearranged, and may no longer end as it was cut.", "In r²SCAN+U (U = 1.7 eV on Mn) the crystal is a metal. Here it's relaxed and cut without the U, which our slabs keep only for closed shells, or for magnets with a clear gap. The slab's d or f electrons may still have settled in other orbitals than the crystal's, which isn't checked directly.", "The remaining notes are on the crystal's structure and ground state.", "The magnetic order is undecided, since the lowest states are too close to rank with confidence.", "The ground state's Fermi level lies less than 0.1 eV below a gap of about 2.0 eV, with 1 hole between them for every 34 atoms. A functional without exact exchange, or a high symmetry, can spread out a carrier that the real crystal traps."]}, "run_times": {"this_property": ["The learned potential PET-OMat, first guess at the structure, which DFT may not use (34 atoms): 10 s on 4 vCPUs (AMD EPYC).", "The learned potential PET-OMat, screening and relaxations of candidate slabs, 4 runs: from 2.5 min (at most 96 atoms, 1 face) to 16 min (at most 200 atoms, 13 faces) on 16 vCPUs, summing to 25 min.", "r²SCAN relaxation in a fixed cell, 2 runs (68 atoms, 25 k-points, spin-polarised, cell with vacuum): 4.7 min (10 steps) and 16 min (12 steps) on 16 vCPUs.", "r²SCAN single point, 5 runs (spin-polarised): from 3.3 min (34 atoms, 490 k-points) to 7.1 min (34 atoms, 441 k-points) on 16 vCPUs, summing to 29 min.", "r²SCAN relaxation in a fixed cell (68 atoms, 25 k-points, spin-polarised, cell with vacuum, 7 steps): 17 min on 16 vCPUs (AMD EPYC).", "r²SCAN single point (68 atoms, 49 k-points, spin-polarised, cell with vacuum): 9.2 min on 16 vCPUs (Intel Xeon).", "Together these used 27 vCPU-hours.", "These runs were for 3 cuts of its faces together."]}}